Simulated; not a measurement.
{"formula": "CaIrIn", "space_group": "P-62m", "property": "Bader charges", "method": {"name": "r²SCAN, with Bader's analysis of the density", "program": "our DFT code", "known_error": "In our tests on over 100 crystals, our DFT code's and VASP's mean charges of an element differed by 0.01 e in the median, and by about 0.3 e at most, in perchlorates, where our DFT code's match a calculation with all the electrons."}, "notes": ["Sites are numbered by element in the order of the structure's list, and are given only where an element's atoms differ by 0.05 e or more.", "A Bader charge is not an oxidation state: in a salt it's usually smaller, and in an alloy it also counts how the atoms share the space.", "Our own script averages the atoms' charges, and gives any maximum of the density on a bond between two like atoms of a non-metal or metalloid to those atoms.", "Electrons between the atoms, as in an electride, count as an atom's unless the density has a maximum there.", "The values leave out spin–orbit coupling."], "caution": "The crystal's structure or ground state is in some doubt; see the notes after the results.", "values": {"mean_charges_e": {"Ca": 1.36, "Ir": -1.65, "In": 0.29}, "charges_of_unlike_sites_e": {"Ir1": -1.6, "Ir2": -1.68}, "mean_basin_volumes_Å3": {"Ca": 13.3, "Ir": 30.2, "In": 21.1}}, "structure": {"cell": {"a": 7.251, "c": 4.259}, "sites": [["Ca", "3f", 0.4135, 0, 0], ["Ir", "1a", 0, 0, 0], ["Ir", "2d", "1/3", "2/3", 0.5], ["In", "3g", 0.7471, 0, 0.5]], "relaxed_in": "r²SCAN", "starting_structure": "a calculated one from the Alexandria database"}, "ground_state": {"method": "r²SCAN", "program": "our DFT code", "energy_above_hull_meV_per_atom": 64, "magnetic_order": "none"}, "notes_on_the_results": {"notes": ["The remaining notes are on the crystal's structure and ground state.", "Another structure of this formula, one built by analogy with a form of CaRhIn, in space group Pnma, lies 24 meV per atom below the crystal."]}, "run_times": {"this_property": ["Our DFT code, r²SCAN single point with Bader charges (9 atoms, 588 k-points): 54 s on 4 vCPUs (Intel Xeon)."]}}